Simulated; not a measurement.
{"formula": "C2H8ONI", "space_group": "P-1", "property": "lattice thermal conductivity", "of": {"temperature_K": 300}, "method": {"name": "the phonons' Boltzmann equation with three-phonon, four-phonon and isotope scattering, and wave-like tunnelling between branches, on forces from r²SCAN+rVV10", "program": "The DFT code, phono3py 4.13 and FourPhonon 1.3, with our own scripts for the force constants", "known_error": "In our tests near 300 K, some in PBEsol, crystals that were too anharmonic for this method or had imaginary modes came out at 0.3 to 4 times the measured value."}, "notes": ["Wavevectors q are in the reciprocal axes of the conventional cell.", "The values leave out spin–orbit coupling.", "The remaining notes are on the crystal's structure and ground state.", "In a crystal of molecules, the gap in r²SCAN+rVV10 was typically 35 to 45% narrower than by G₀W₀ in our tests.", "With spin–orbit coupling a gap in r²SCAN+rVV10 is usually too narrow, so it needn't be nearer the real one than the gap without."], "caution": "Some of these results are doubtful; see the notes after them.", "structure": {"cell": {"a": 4.616, "b": 7.452, "c": 8.106, "alpha": 85.34, "beta": 78.1, "gamma": 77.47}, "sites": [["C", "2i", 0.0635, 0.1897, 0.0856], ["C", "2i", 0.1249, 0.3536, 0.1604], ["H", "2i", 0.0136, 0.766, 0.0328], ["H", "2i", 0.0806, 0.541, 0.8064], ["H", "2i", 0.0696, 0.9991, 0.7489], ["H", "2i", 0.1007, 0.2437, 0.4084], ["H", "2i", 0.2702, 0.0845, 0.0565], ["H", "2i", 0.2918, 0.414, 0.0705], ["H", "2i", 0.2842, 0.4163, 0.3651], ["H", "2i", 0.4578, 0.2108, 0.2907], ["O", "2i", 0.1653, 0.8867, 0.8038], ["N", "2i", 0.2491, 0.3004, 0.3166], ["I", "2i", 0.3599, 0.756, 0.3353]], "relaxed_in": "r²SCAN+rVV10", "starting_structure": "a measured one from the Crystallography Open Database"}, "values": {"conductivity_W_per_m_K": null}, "ground_state": {"method": "r²SCAN+rVV10", "program": "dft", "energy_above_hull_meV_per_atom": 100, "magnetic_order": "none"}, "notes_on_the_results": {"notes": ["The conductivity isn't settled, since the calculation gives its phonons a mean width of 33.5% of their frequencies, counting none as over 100%, which is too wide for the method, whose limit is 8%. That width may be the method's error, since the crystal has stiff bonds, with phonons up to 3500 cm⁻¹, and where such bonds swing, as in a molecular ion, this method can overstate four-phonon scattering. Without four-phonon scattering, whose calculated rates are unsure once they are so high, the mean width would be 3.9%. The fitted force constants give no imaginary phonon.", "Much of the heat would pass by tunnelling between modes, which this method overestimates in a crystal of weakly bound layers, chains or molecules. The solution itself came to 1.95 W/(m K), as a mean over directions. That and the figures below may be far off, and count as no values. In our tests, crystals that were too anharmonic mostly came out at 0.4 to 0.9 times their measured conductivities, but CuI at 4 times. The force constants were fitted to the forces in 142 randomly displaced supercells, with Born charges found by perturbation theory with r²SCAN.", "By direction, the solution came to 2.00 W/(m K) along a, 2.02 along b and 1.50 along c, and its principal values are 1.29, 1.95 and 2.59. The lowest lies 33° from c. The lowest isn't settled, since much of it is tunnelling between modes, which this method overestimates across weakly bound layers or chains. The middle principal value, 1.95, may be too high, since 84% of it is tunnelling between modes, which this method overestimates across weakly bound chains or molecules.", "The heat capacity is 1.49 MJ/(m³ K). In displacements as large as classical thermal motion's, the cubic forces are 13% of the harmonic ones. The strongest bonds set that figure, which says little of a loosely held atom. Over all the modes, most of which carry little heat, the phonons' widths are on average 33.5% of their frequencies, and would be 3.9% without four-phonon scattering. Four-phonon collisions make 39% of the scattering of those that carry the heat.", "Half of the heat is carried by phonons below 26 cm⁻¹, and nine tenths below 47, in a spectrum that reaches 3500 and whose widest gap runs from 1654 to 3027. Half is carried by free paths of over 12 nm, in modes that hold 0.53% of the heat capacity. Half is carried by phonons that are faster than 1.8 km/s, and half by those that live longer than 6.2 ps. These medians follow whichever modes still carry the heat, so more scattering can raise them.", "By frequency, 29% of the heat is carried below 20 cm⁻¹, and from there, in steps of 10 cm⁻¹, the shares are 34, 23, 6, 3, 0 and 0%, with 5% above 80. By branch, counted from the lowest at each wavevector, the first 6 carry 30, 35, 25, 3, 2 and 1%, and the other 72 together 5%.", "These are the 8 modes with the largest shares of the heat on this mesh of 225 wavevectors, each with its number of equivalent wavevectors, its frequency, speed and lifetime, and their joint share: branch 3 at q = (0, 1/5, 0), ×2, 29 cm⁻¹, 2.7 km/s, 10 ps, 5.8%; branch 3 at q = (0, 0, 1/5), ×2, 26 cm⁻¹, 2.9 km/s, 10 ps, 5.8%; branch 2 at q = (1/9, 0, 0), ×2, 16 cm⁻¹, 2.2 km/s, 17 ps, 5.7%; branch 3 at q = (1/9, 0, 0), ×2, 26 cm⁻¹, 3.0 km/s, 7.9 ps, 4.6%; branch 1 at q = (0, 1/5, 0), ×2, 16 cm⁻¹, 1.7 km/s, 15 ps, 3.3%; branch 2 at q = (0, 1/5, 0), ×2, 19 cm⁻¹, 2.0 km/s, 11 ps, 3.2%; branch 1 at q = (0, 0, 1/5), ×2, 15 cm⁻¹, 1.8 km/s, 15 ps, 3.2%; branch 1 at q = (1/9, 0, 0), ×2, 12 cm⁻¹, 1.7 km/s, 16 ps, 3.1%. The modes nearest Γ also stand for the longer waves that the mesh misses, so their shares, and those of the lowest frequencies, depend on the mesh. The four-phonon rates are sampled at random, so the lifetime and share of a mode that is scattered mostly that way can be far off.", "It would be 18% higher without four-phonon scattering, the same with one isotope of each element, and the same by relaxation times, which treat every collision as resisting the flow. Tunnelling between modes gives 82% of it, or 1.6 W/(m K), which is left out of the shares of the heat above. Our own correction for the longest sound waves, which phono3py's mesh samples poorly, gives 4% of the conductivity. In grains of 100 nm, whose walls scatter every phonon, it is 1.89 W/(m K), or 97% as much. That includes 1.6 W/(m K) of tunnelling, which was calculated again with the walls' scattering added to the modes' widths. Of the heat in those grains, tunnelling aside, half is carried below 28 cm⁻¹ and nine tenths below 49, and the lowest three branches carry 88%. Tunnelling isn't calculated again for the mean values without four-phonon scattering and with one isotope of each element, but is held at 1.6 W/(m K).", "By the fitted force constants, the lowest optical mode at Γ is 38 cm⁻¹, with 85% of its kinetic energy on I; and the lowest mode of the waves that double the cell, at q = (0, 0, 1/2), is 30 cm⁻¹, moving the atoms mostly along b, with 69% of its kinetic energy on I and 12% on C. Under 40 cm⁻¹ the fit can be off by tens of cm⁻¹, and can hide a weak instability. A mode can be low because its atoms are heavy, so these shares needn't show which atom is held most loosely.", "At 300 K its phonons are strongly damped. Heat then also shifts their frequencies, which is left out, and can change the value by a third or more. The widths and the four-phonon share may be too high, and the conductivity too low, since the crystal has stiff bonds, with phonons up to 3500 cm⁻¹, and where such bonds swing, as in a molecular ion, this method can overstate four-phonon scattering. Hydrogen's zero-point motion is large, and its effect on the force constants is left out. In our test, r²SCAN gave LiH 1.5 times its measured conductivity, and NaH 3 times a pressed pellet's.", "A separate calculation of its harmonic spectrum, by frozen waves, found no imaginary mode at its own wavevectors."]}, "run_times": {"this_property": ["Drawing of randomly displaced supercells: 5 s on 4 vCPUs (Intel Xeon).", "r²SCAN+rVV10 single point, 146 runs: from 4 s (104 atoms, 4 k-points) to 15 s (130 atoms, 6 k-points) on 16 vCPUs, summing to 17 min.", "r²SCAN DFPT permittivity and Born charges with their ground state (26 atoms, 40 k-points, further k-points of its own for the field's response): 13 s on 16 vCPUs (AMD EPYC).", "phono3py and FourPhonon, phonon Boltzmann transport with three-phonon scattering and randomly sampled four-phonon processes, after a fit of force constants to given forces (26 atoms, 225 three-phonon q-points): 26 min on 16 vCPUs (AMD EPYC).", "Together these used 11 vCPU-hours."]}}